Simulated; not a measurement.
{"formula": "Al10Ge2O19", "space_group": "Cmc2_1", "property": "relaxed structure and formation energy", "method": {"name": "r²SCAN", "program": "dft", "known_error": "On oxides and halides in our tests, it missed measured formation enthalpies by 0.07 eV per atom and volumes by 1% on average. Its competing phases and elements may have used any of our builds. Put on one zero, their energies agreed within 0.13 meV per atom in nine of ten, but about one magnetic run in fifty ended in another state."}, "notes": ["A learned potential took the relaxation's first steps, and DFT finished it. No distortion of lower symmetry was looked for, except any that an order of spins or orbitals brings, so the crystal may be unstable against one.", "The hull is built from a list of measured and predicted phases of these elements, in the same method. Most of those were relaxed by a learned potential and then loosely by DFT, which in a few left the potential's cell as it was.", "A label such as Al1 counts that element's sites, in the structure's order.", "The formation energy is relative to fcc Al, diamond Ge and O₂ molecules.", "Our list of phases has no other structure of this formula, so none was compared.", "The relaxed crystal is itself among the listed phases, one from the Materials Project.", "The gap in r²SCAN is typically 20 to 30% too narrow, by our tests."], "values": {"formation_energy_eV_per_atom": -2.96, "energy_above_hull_meV_per_atom": 67, "cohesive_energy_eV_per_atom": 6.11, "band_gap_eV": 3.02, "gap_is_direct": false, "least_direct_gap_eV": 3.07, "density_g_per_cm3": 3.44, "volume_Å3_per_atom": 11.19, "magnetic_order": "none", "dimensions_of_bonding": 3, "is_polar": true, "nearest_neighbours_Å": {"Al–O": 1.69, "Ge–O": 1.72}, "neighbours": {"Al1, Al2 and Al3": "4 O at 1.71 to 1.87 Å [AlO₄, with angles of 88 to 121°]", "Al4": "4 O (1 at 1.69, 2 at 1.80 and 1 at 1.86 Å) [AlO₄ tetrahedron, angles 99 to 116°]", "Al5 and Al6": "4 O at 1.69 to 1.83 Å [AlO₄ tetrahedron, angles 104 to 120°]", "Al7 and Al8": "6 O at 1.85 to 2.04 Å [AlO₆ octahedron, angles 78 to 105°]", "Ge1": "4 O (1 at 1.72 and 3 at 1.79 Å) [GeO₄ tetrahedron, angles 107 to 114°]", "Ge2": "5 O (4 at 1.77 to 1.85 and 1 at 2.13 Å)", "O1, O4 and O8": "3 Al at 1.71 to 1.89 Å", "O2, O3 and O6": "1 Ge at 1.72 to 1.79 Å and 2 Al at 1.83 to 2.04 Å", "O5": "3 Al (1 at 1.78 and 2 at 1.98 Å) and 1 Ge at 2.13 Å", "O7": "2 Al at 1.83 and 1.86 Å and 1 Ge at 1.85 Å", "O9": "3 Al (1 at 1.69 and 2 at 1.94 Å)", "O10": "2 Al at 1.69 and 1.71 Å (156° apart)", "O11": "3 Al (1 at 1.75 and 2 at 1.85 Å)", "O12 and O14": "1 Ge at 1.78 to 1.79 Å and 2 Al at 1.76 to 1.94 Å", "O13 and O15": "3 Al at 1.72 to 1.89 Å"}, "shortest_distances_of_other_pairs_Å": {"Al–Ge": 2.85, "Al–Al": 2.85}, "lowest_mixture_of_other_formulas": [{"formula": "Al2GeO5", "space_group": "P-1", "share_of_atoms": 0.516, "formation_energy_eV_per_atom": -2.762, "structure_is_by_analogy": true}, {"formula": "Al2O3", "space_group": "R-3c", "share_of_atoms": 0.484, "formation_energy_eV_per_atom": -3.308, "structure_is_from": "the Materials Project"}], "energy_above_that_mixture_meV_per_atom": 67}, "structure": {"cell": {"a": 5.866, "b": 30.504, "c": 7.754}, "sites": [["Al", "4a", 0, 0.0236, 0], ["Al", "4a", 0, 0.0986, 0.3449], ["Al", "4a", 0, 0.2767, 0.0299], ["Al", "4a", 0, 0.3557, 0.3635], ["Al", "4a", 0, 0.4016, 0.8438], ["Al", "4a", 0, 0.4716, 0.5138], ["Al", "8b", 0.2431, 0.4411, 0.1712], ["Al", "8b", 0.2472, 0.3147, 0.6992], ["Ge", "4a", 0, 0.118, 0.9658], ["Ge", "4a", 0, 0.2552, 0.3871], ["O", "4a", 0, 0.0257, 0.6053], ["O", "4a", 0, 0.0758, 0.1267], ["O", "4a", 0, 0.0982, 0.7579], ["O", "4a", 0, 0.1535, 0.2719], ["O", "4a", 0, 0.2254, 0.139], ["O", "4a", 0, 0.282, 0.5899], ["O", "4a", 0, 0.3033, 0.2409], ["O", "4a", 0, 0.3428, 0.8011], ["O", "4a", 0, 0.4022, 0.2446], ["O", "4a", 0, 0.4275, 0.6506], ["O", "4a", 0, 0.4753, 0.0988], ["O", "8b", 0.2447, 0.1524, 0.9885], ["O", "8b", 0.2468, 0.0893, 0.4586], ["O", "8b", 0.2463, 0.2764, 0.8996], ["O", "8b", 0.249, 0.468, 0.3876]], "relaxed_in": "r²SCAN", "before_relaxation": {"source": "a calculated one from the Materials Project", "space_group": "Cmc2_1", "cell": {"a": 5.925, "b": 30.853, "c": 7.833}, "sites": [["Al", "4a", 0, 0.0235, 0], ["Al", "4a", 0, 0.0989, 0.3456], ["Al", "4a", 0, 0.2763, 0.0281], ["Al", "4a", 0, 0.3553, 0.3605], ["Al", "4a", 0, 0.402, 0.8453], ["Al", "4a", 0, 0.4723, 0.5148], ["Al", "8b", 0.2432, 0.4409, 0.172], ["Al", "8b", 0.2466, 0.3151, 0.6966], ["Ge", "4a", 0, 0.1178, 0.9665], ["Ge", "4a", 0, 0.2548, 0.3852], ["O", "4a", 0, 0.026, 0.6046], ["O", "4a", 0, 0.0755, 0.1282], ["O", "4a", 0, 0.0979, 0.7589], ["O", "4a", 0, 0.1533, 0.2678], ["O", "4a", 0, 0.2252, 0.1372], ["O", "4a", 0, 0.2821, 0.5873], ["O", "4a", 0, 0.3032, 0.2377], ["O", "4a", 0, 0.3433, 0.7967], ["O", "4a", 0, 0.4022, 0.2457], ["O", "4a", 0, 0.4297, 0.6573], ["O", "4a", 0, 0.4744, 0.097], ["O", "8b", 0.2453, 0.1524, 0.9861], ["O", "8b", 0.2461, 0.0904, 0.4607], ["O", "8b", 0.2455, 0.2769, 0.8975], ["O", "8b", 0.2485, 0.4682, 0.3882]]}}, "notes_on_the_results": {"notes": ["Through its 4 to 6 O, each Al shares edges with 0 to 2 Al and 0 to 1 Ge, and corners with 5 to 7 Al (Al–O–Al 115 to 156°) and 0 to 3 Ge. Through its 4 O, Ge1 shares corners with 8 Al. Through its 5 O, Ge2 shares edges with 3 Al, and corners with 5 Al.", "No moments survive from a start with parallel spins.", "The band gap is indirect, from a point near k = (0.2, 1, 0) to Γ. At their nearest, the two edges' k-points lie 0.30 Å⁻¹ apart. The least direct gap lies at Γ. Here k is in the reciprocal axes of the conventional cell."]}, "run_times": {"relaxation_and_ground_state": ["The learned potential PET-MAD, first guess at the structure, which DFT may not use (62 atoms): 31 s on 4 vCPUs (AMD EPYC).", "r²SCAN single point, 2 runs (62 atoms): 66 s (20 k-points, spin-polarised) and 93 s (60 k-points) on 4 vCPUs (Intel Xeon 6975P-C).", "r²SCAN relaxation (62 atoms, 20 k-points, 8 steps): 28 s on 16 vCPUs (AMD EPYC).", "r²SCAN single point with band energies (62 atoms, 20 k-points, bands at 33 k-points): 28 s on 16 vCPUs (AMD EPYC).", "r²SCAN single point with band energies (62 atoms, 20 k-points, bands at 11 k-points): 76 s on 4 vCPUs (AMD EPYC).", "Together these used 33 vCPU-minutes."]}}